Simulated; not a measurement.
{"formula": "Sr2Rh3CuSb4", "space_group": "P-4m2", "property": "relaxed structure and formation energy", "method": {"name": "r²SCAN", "program": "dft", "known_error": "On compounds other than oxides and halides in our tests, it missed measured formation enthalpies by 0.06 eV per atom and volumes by 1.6% on average. Its competing phases and elements may have used any of our builds. Put on one zero, their energies agreed within 0.13 meV per atom in nine of ten, but about one magnetic run in fifty ended in another state."}, "notes": ["A learned potential took the relaxation's first steps, and DFT finished it. No distortion of lower symmetry was looked for, except any that an order of spins or orbitals brings, so the crystal may be unstable against one.", "The values with spin–orbit coupling rest on a further run, with no atom moved. All the others leave it out.", "The hull is built from a list of measured and predicted phases of these elements, in the same method. Most of those were relaxed by a learned potential and then loosely by DFT, which in a few left the potential's cell as it was.", "In our tests the cohesive energies of 22 transition metals missed by 0.4 eV per atom on average, and a compound carries its elements' errors in proportion.", "The states at the Fermi level are averaged over about 0.1 eV.", "A label such as Rh1 counts that element's sites, in the structure's order.", "The formation energy is relative to fcc Sr (ferromagnetic in r²SCAN, unlike the real metal; the moments lower that metal by about 8 meV per Sr atom), fcc Rh, fcc Cu and rhombohedral Sb.", "Our list of phases has no other structure of this formula, so none was compared."], "structure": {"cell": {"a": 4.619, "c": 10.424}, "sites": [["Sr", "2g", 0, 0.5, 0.2453], ["Rh", "1a", 0, 0, 0], ["Rh", "2g", 0, 0.5, 0.6199], ["Cu", "1b", 0.5, 0.5, 0], ["Sb", "1c", 0.5, 0.5, 0.5], ["Sb", "1d", 0, 0, 0.5], ["Sb", "2g", 0, 0.5, 0.8732]], "relaxed_in": "r²SCAN", "before_relaxation": {"source": "a calculated one from the Alexandria database", "space_group": "P-4m2", "cell": {"a": 4.62, "c": 10.655}, "sites": [["Sr", "2g", 0, 0.5, 0.2444], ["Rh", "1a", 0, 0, 0], ["Rh", "2g", 0, 0.5, 0.6232], ["Cu", "1b", 0.5, 0.5, 0], ["Sb", "1c", 0.5, 0.5, 0.5], ["Sb", "1d", 0, 0, 0.5], ["Sb", "2g", 0, 0.5, 0.8719]]}}, "values": {"formation_energy_eV_per_atom": -0.701, "energy_above_hull_meV_per_atom": 47, "cohesive_energy_eV_per_atom": 4.1, "band_gap_eV": 0.0, "states_at_fermi_level_per_eV_per_atom": 0.49, "unenhanced_sommerfeld_coefficient_mJ_per_K2_per_mol_of_atoms": 1.14, "density_g_per_cm3": 7.72, "volume_Å3_per_atom": 22.24, "magnetic_order": "none", "formation_energy_with_spin_orbit_eV_per_atom": -0.696, "band_gap_with_spin_orbit_eV": 0.0, "states_at_fermi_level_with_spin_orbit_per_eV_per_atom": 0.49, "dimensions_of_bonding": 3, "is_polar": false, "nearest_neighbours_Å": {"Rh–Sb": 2.63, "Cu–Sb": 2.66, "Sr–Rh": 3.45}, "neighbours": {"Sr": "6 Rh (2 at 3.45 and 4 at 3.56 Å), 2 Cu at 3.45 Å and 8 Sb (4 at 3.49 and 4 at 3.52 Å) [1 more Sb at 3.88 Å]", "Rh1": "4 Sb at 2.66 Å, 4 Cu at 3.27 Å and 4 Sr at 3.45 Å", "Rh2": "5 Sb (4 at 2.63 and 1 at 2.64 Å) and 4 Sr at 3.56 Å", "Cu": "4 Sb at 2.66 Å, 4 Rh at 3.27 Å and 4 Sr at 3.45 Å", "Sb1 and Sb2": "4 Rh at 2.63 Å, 4 Sb at 3.27 Å and 4 Sr at 3.52 Å", "Sb3": "3 Rh (1 at 2.64 and 2 at 2.66 Å), 2 Cu at 2.66 Å and 4 Sr at 3.49 Å [1 more Sr at 3.88 Å]"}, "lowest_mixture_of_other_formulas": [{"formula": "SrRh2Sb2", "space_group": "P4/nmm", "share_of_atoms": 0.5, "formation_energy_eV_per_atom": -0.785, "structure_is_from": "OQMD"}, {"formula": "SrCuSb", "space_group": "P6_3/mmc", "share_of_atoms": 0.3, "formation_energy_eV_per_atom": -0.835, "structure_is_from": "the Materials Project"}, {"formula": "RhSb", "space_group": "Pnma", "share_of_atoms": 0.2, "formation_energy_eV_per_atom": -0.524, "structure_is_from": "the Materials Project"}], "energy_above_that_mixture_meV_per_atom": 47}, "notes_on_the_results": {"notes": ["No lower state came from starting with parallel or opposed spins."]}, "run_times": {"relaxation_and_ground_state": ["The learned potential PET-MAD, first guess at the structure, which DFT may not use (10 atoms): 15 s on 4 vCPUs (AMD EPYC).", "r²SCAN single point, 8 runs: from 14 s (10 atoms, 144 k-points, light settings) to 62 s (20 atoms, 72 k-points, spin-polarised, light settings) on 4 vCPUs (AMD EPYC), summing to 3.8 min.", "r²SCAN single point (20 atoms, 72 k-points, spin-polarised, light settings): 34 s on 16 vCPUs (AMD EPYC).", "r²SCAN relaxation (10 atoms, 192 k-points, 5 steps): 16 s on 16 vCPUs (AMD EPYC).", "r²SCAN single point with band energies (10 atoms, 196 k-points, bands at 121 k-points): 16 s on 16 vCPUs (AMD EPYC).", "r²SCAN single point with density of states (10 atoms, 147 k-points, 1,176-point k-mesh for the density of states): 19 s on 16 vCPUs (AMD EPYC).", "r²SCAN+SOC single point with density of states (10 atoms, 147 k-points, 1,176-point k-mesh for the density of states): 51 s on 16 vCPUs (AMD EPYC).", "Together these used 52 vCPU-minutes."]}}